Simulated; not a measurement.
{"formula": "MgZnSe2", "space_group": "P-4m2", "property": "a dopant's or impurity's charge states, levels and formation energy", "of": {"defect": "Sr on Zn's site"}, "series": ["Guests on Zn's site in MgZnSe2 (P-4m2)", "Sr on Zn's site in different crystals"], "results": {"r²SCAN+rVV10": {"method": {"name": "r²SCAN+rVV10 supercell at one k-point, searched from several starting structures in PBEsol, corrected for its size, and set against HSE06's band edges, with the energies of the states that are stable or nearly so from a larger supercell of 96 atoms", "program": "VASP 6.6.1 for the supercells and the alignment of the band edges, and our DFT code for the host's permittivities, gap in HSE06 and competing phases, with our own scripts for the search, the relaxations and the size correction", "known_error": "As it's run here, against 16 measured levels of s and p elements on a site (12 in Si or Ge), this method was 0.09 eV off on average, or 7% of the gap (34% at worst), where guessing mid-gap is 31% off. That passed our mark. It gave no value for 2 more. The tests of the method as it's run here weren't blind: the calculation, and our rules for which values count, were refined after results on those cases had been seen, though nothing was fitted to them. Localised holes have come out as much as 0.8 eV too deep, which for Zn in Ga₂O₃ was 108% of the measured depth. Formation energies were checked only for 8 interstitial 3d metals in Si, and were 0.43 eV (16%) from measured ones on average, and mostly too low.", "formation_energies": "They are VASP's, all raised by 0.01 eV, which is our DFT code's difference from it on single points at a charge of 0, each with its own elements. That is because VASP's PAW files here are lighter."}, "values": {"host_band_gap_in_HSE06_eV": 2.94, "stable_charges": [1, 0], "transition_levels": [{"charges": "+1/0", "rests_on": "the carrier's orbital in the distorted cell without it, which avoids self-interaction", "above_valence_band_eV": 0.1, "below_conduction_band_eV": 2.84, "kind": "hole localised at the defect"}], "formation_energy_with_fermi_level_at_valence_band_top_eV": {"+2": 1.62, "+1": 1.26, "0": 1.36}, "formation_energy_with_fermi_level_in_mid_gap_eV": 1.36, "growth_for_these_energies": {"favours_the_defect": "most", "chemical_potentials_from_elements_at_0_K_eV": {"Sr": -4.67, "Zn": -1.59}, "in_equilibrium_with": ["the phases into which the crystal would decompose, in its place", "solid ZnSe from the Materials Project", "solid SrSe from the Materials Project"]}, "unpaired_electrons": {"+1": 1, "0": 0}}, "bader_charges": {"method": "Bader's partition of r²SCAN+rVV10's density in our DFT code, on VASP's structures and spins, in units of e. They are usually much smaller than formal charges.", "by_the_cell's_charge": {"0": {"guest": 1.5, "atom_that_it_replaces": 0.85, "nearest_neighbours": [{"element": "Se", "count": 4, "mean_charge": -1.4, "in_the_perfect_crystal": -1.25}]}}}, "second_code": {"method": "Our DFT code repeated the stable states in r²SCAN+rVV10 as single points on VASP's structures and spins, with its own PAW files and its own energies of the elements. It then searched each for a lower electronic state, with the spin free and the atoms held. The structures, the band edges, any change in a larger supercell and any hydrogen-like estimate are taken from the first calculation, so those aren't checked. For a localised carrier only the closed shell at its structure was repeated, since its energy is taken from that.", "levels_above_valence_band": {"(+1/0)": {"VASP_eV": 0.1, "dft_eV": 0.1, "difference_as_percent_of_the_gap": 0.0}}, "formation_energy_from_the_elements_in_mid_gap": {"VASP_eV": -1.73, "dft_eV": -1.72, "difference_as_percent": 0.5}, "search_by_charge": {"0": "It found no state more than 0.05 eV lower."}}}, "HSE06": {"method": {"name": "HSE06 supercell at one k-point, with the atoms relaxed from where r²SCAN+rVV10 left them after a search in PBEsol, and corrected for its size, with r²SCAN+rVV10's changes of energy in a larger supercell of 96 atoms", "program": "Our DFT code, after the semilocal runs in VASP 6.6.1, with our own scripts for the search, the relaxations and the size correction", "known_error": "As it's run here, against 18 measured levels of s and p elements on a site (13 in Si or Ge), this method was 0.08 eV off on average, or 9% of the gap (36% at worst), and mostly too high, where guessing mid-gap is 32% off. That passed our mark. The tests of the method as it's run here weren't blind: the calculation, and our rules for which values count, were refined after results on those cases had been seen, though nothing was fitted to them. It usually binds a localised hole less deeply than the study in r²SCAN does."}, "values": {"host_band_gap_eV": 2.94, "stable_charges": [0], "transition_levels": []}}, "DD-RSH-CAM": {"method": {"name": "DD-RSH-CAM supercell at one k-point, with the atoms relaxed from where r²SCAN+rVV10 left them after a search in PBEsol, and corrected for its size, with r²SCAN+rVV10's changes of energy in a larger supercell of 96 atoms", "program": "Our DFT code, after the semilocal runs in VASP 6.6.1, with our own scripts for the search, the relaxations and the size correction", "known_error": "As it's run here, against 16 measured levels of s and p elements on a site (13 in Si or Ge), this method was 0.10 eV off on average, or 10% of the gap (42% at worst), and mostly too high, where guessing mid-gap is 31% off. That passed our mark. It gave no value for 2 more. The tests of the method as it's run here weren't blind: the calculation, and our rules for which values count, were refined after results on those cases had been seen, though nothing was fitted to them. Localised holes have come out over 1 eV too deep, which for Li in MgO is over 150% of the measured depth."}, "values": {"host_band_gap_eV": 3.75, "stable_charges": [2, 0], "transition_levels": [{"charges": "+2/0", "above_valence_band_eV": 0.35, "below_conduction_band_eV": 3.41}]}}}, "agreement": "The functionals r²SCAN+rVV10, HSE06 and DD-RSH-CAM disagree on whether this defect can turn positive (a donor level): in r²SCAN+rVV10 it is stable at a charge of +1 and 0; in HSE06 at 0; in DD-RSH-CAM at +2 and 0. A level counts here however deep it is, and needn't dope the crystal. No level has a value in two of them. These results aren't independent: the hybrids start from r²SCAN+rVV10's structures and spins, or from each other's, and try no other charge, and r²SCAN+rVV10 takes HSE06's band edges.", "formation_energy_from_the_elements_in_mid_gap": {"about": "The guest comes from its element at 0 K, and any atom that it replaces returns to its own, so no compound limits their chemical potentials. The Fermi level is in the middle of HSE06's gap, and each method has its own lowest charge there. The elements have r²SCAN's structures and magnetic orders in each method, but for weak moments and moves worth under 0.05 eV, and any change that r²SCAN found in a larger supercell is added in each. Unless it's noted otherwise, the r²SCAN and rev-vdW-DF2 values are VASP's, shifted by our DFT code's difference from it on single points in r²SCAN. The HSE06 value comes from the same code and supercells as its levels, with no dispersion forces. The rev-vdW-DF2 value comes from single points in VASP on r²SCAN's structures and spins, at each charge within 0.5 eV of the lowest in r²SCAN. HSE06's and rev-vdW-DF2's formation energies haven't been checked against measurements.", "r²SCAN+rVV10": {"program": "VASP, shifted towards our DFT code", "charge": 0, "energy_eV": -1.72}, "HSE06": {"program": "our DFT code", "charge": 0, "energy_eV": -1.34, "by_charge_with_fermi_level_at_valence_band_top_eV": {"0": -1.34}}, "rev-vdW-DF2": {"program": "VASP, shifted towards our DFT code", "charge": 0, "energy_eV": -1.4}, "agreement": {"on_the_sign": "they agree", "spread_eV": 0.38, "spread_as_percent_of_the_mean_size": 26}}, "explaining_quantities": {"about": "These are for the first supercell, and the charges that came out stable, except those whose energy is only an estimate. Each functional relaxes from the last one's structure, and stops once it's predicted to gain under 8 meV more (16 in r²SCAN, after its first step), so distances may be a few hundredths of an Å off its own minimum, or still the last one's. One k-point can split bonds that should be equal, by as much as 6% for a soft centre in a narrow gap, and so a splitting of that size doesn't show a real distortion. A guest's move off its site may be false too. Orbitals are Kohn–Sham ones at the supercell's one k-point, which misses the band edges, and count from that functional's own valence-band top with no correction for the cell's charge, so they aren't transition levels. The nearest atoms needn't all be bonded.", "host_band_edges_on_r²SCAN+rVV10's_structure_with_the_mean_potentials_aligned": {"r²SCAN+rVV10": {"valence_band_top_eV": 0.0, "conduction_band_bottom_eV": 2.42}, "HSE06": {"valence_band_top_eV": -0.35, "conduction_band_bottom_eV": 2.6}}, "host_static_permittivity_in_r²SCAN_principal_values": [7.8, 8.1, 8.1], "r²SCAN+rVV10": {"moments_and_shares": "within VASP's atomic spheres", "nearest_atoms_of_the_replaced_atom_Å": {"Se": [2.47, 2.47, 2.47, 2.47]}, "by_charge": {"+1": {"nearest_atoms_Å": {"Se": [2.88, 2.89, 2.9, 2.96]}, "guest_off_its_site_Å": 0.32, "largest_move_of_a_host_atom_Å": 0.81, "percent_of_the_trapped_carrier_on_the_guest": 5}, "0": {"no_atom_moved_in_this_functional": true, "nearest_atoms_Å": {"Se": [2.89, 2.89, 2.9, 2.9]}, "guest_off_its_site_Å": 0.02, "largest_move_of_a_host_atom_Å": 0.45, "the_cell's_moment_μB": 0, "highest_filled_orbital": {"eV": -0.16, "percent_on_the_guest": 3}, "lowest_empty_orbital": {"eV": 3.43, "percent_on_the_guest": 1}}}}, "HSE06": {"moments_and_shares": "Hirshfeld's and Voronoi's, in our DFT code", "nearest_atoms_of_the_replaced_atom_Å": {"Se": [2.47, 2.47, 2.47, 2.47]}, "by_charge": {"0": {"nearest_atoms_Å": {"Se": [2.86, 2.86, 2.86, 2.87]}, "guest_off_its_site_Å": 0.01, "largest_move_of_a_host_atom_Å": 0.41, "the_cell's_moment_μB": 0, "highest_filled_orbital": {"eV": -0.2, "percent_on_the_guest": 2}, "lowest_empty_orbital": {"eV": 4.02, "percent_on_the_guest": 1}}}}, "DD-RSH-CAM": {"moments_and_shares": "Hirshfeld's and Voronoi's, in our DFT code", "nearest_atoms_of_the_replaced_atom_Å": {"Se": [2.48, 2.48, 2.48, 2.48]}, "by_charge": {"+2": {"nearest_atoms_Å": {"Se": [2.88, 2.89, 2.91, 3.25, 3.34, 3.46, 3.57], "Mg": [3.37, 3.38], "Zn": [3.46]}, "guest_off_its_site_Å": 1.58, "largest_move_of_a_host_atom_Å": 1.18, "the_cell's_moment_μB": 0, "highest_filled_orbital": {"eV": -0.06, "percent_on_the_guest": 3}, "lowest_empty_orbital": {"eV": 3.56, "percent_on_the_guest": 2}}, "0": {"nearest_atoms_Å": {"Se": [2.87, 2.87, 2.88, 2.88]}, "guest_off_its_site_Å": 0.01, "largest_move_of_a_host_atom_Å": 0.41, "the_cell's_moment_μB": 0, "highest_filled_orbital": {"eV": -0.18, "percent_on_the_guest": 3}, "lowest_empty_orbital": {"eV": 4.82, "percent_on_the_guest": 2}}}}}, "structure": {"host": {"relaxed_in": "r²SCAN+rVV10", "relaxed_by": "our DFT code", "cell": {"a": 4.081, "c": 5.816}, "sites": [["Mg", "1a", 0, 0, 0], ["Zn", "1c", 0.5, 0.5, 0.5], ["Se", "2g", 0, 0.5, 0.2628]], "starting_structure": "an ordered model of a disordered alloy, made by putting other elements into a structure from the Materials Project or the Crystallography Open Database and relaxing it with the learned potential PET-OMat"}, "defect_in_r²SCAN+rVV10": {"supercell_vectors_Å": [[-4.081, -8.161, -5.816], [4.081, -8.161, 5.816], [-8.161, 4.081, 5.816]], "the_16_nearest_atoms_from_the_guest_by_charge_Å": {"+1": [["Se", -2.29, -0.28, -1.73], ["Se", 2.31, -0.27, -1.72], ["Se", 0.02, -2.54, 1.41], ["Se", 0.02, 2.47, 1.63], ["Zn", 0.01, 3.92, -0.36], ["Mg", -2.17, 1.93, 2.93], ["Mg", 2.17, 1.91, 2.95], ["Zn", 4.14, -0.24, -0.11], ["Zn", -4.16, -0.31, -0.19], ["Mg", -2.07, 1.75, -3.19], ["Mg", 2.13, 1.77, -3.18], ["Mg", -2.05, -2.36, 2.84], ["Mg", 2.11, -2.39, 2.77], ["Mg", -2.04, -2.35, -3.1], ["Zn", 0.09, -4.4, -0.13], ["Mg", 2.1, -2.36, -3.12]], "0": [["Se", 0.0, -2.35, 1.68], ["Se", 0.0, 2.37, 1.66], ["Se", -2.39, 0.0, -1.64], ["Se", 2.4, 0.02, -1.63], ["Zn", 0.02, -4.11, 0.03], ["Zn", -0.03, 4.14, 0.0], ["Zn", 4.18, 0.04, 0.03], ["Mg", 2.09, -2.08, -2.99], ["Zn", -4.21, -0.02, -0.05], ["Mg", 2.09, 2.1, -3.0], ["Mg", 2.1, -2.11, 3.0], ["Mg", -2.11, -2.08, 3.02], ["Mg", -2.13, 2.08, -3.02], ["Mg", -2.15, -2.08, -3.0], ["Mg", -2.11, 2.14, 3.0], ["Mg", 2.09, 2.15, 3.01]]}}}, "notes": {"on all the methods": ["Charges from +4 to −2 were calculated, in a supercell of 48 atoms whose images lie 10.8 Å apart. There, at one mean-value k-point, away from Γ, VASP relaxed 45 defect structures with PBEsol, and then, with r²SCAN+rVV10, the best at each charge that the defect held. A relaxation stops, often at its first step in the second functional, once it is predicted to gain under 4 meV more in the first or 8 meV in the second (16 after its first step), and that gain is counted. One that runs out of steps may have up to 50 meV left. The size correction (after Kumagai and Oba) uses a static permittivity of 7.8 to 8.1 by axis. Of the structures in PBEsol, 16 began from random distortions, at charges of +2 and 0, and twelve of these came to no usable end. Where PBEsol left other forms near the best there, the lowest few were relaxed in r²SCAN+rVV10 too. Last, three in PBEsol began from the best structure of a nearby charge. That stage found no clearly lower state that is counted.", "An electron that might trap itself beside it wasn't sought.", "Only the nearest neighbours are listed, so longer bonds may be left out.", "Every value leaves out spin–orbit coupling, which in r²SCAN+rVV10 narrows the host's gap by 0.12 eV (5%).", "The host was relaxed with its symmetry kept. On a coarser k-mesh that both codes took, VASP's gap with the supercell's PAW files differs from our DFT code's in HSE06 by −0.015 eV (−0.5%), and in DD-RSH-CAM by −0.023 eV (−0.6%).", "DD-RSH-CAM's share of exact exchange comes from the electronic permittivity in r²SCAN, and wasn't made self-consistent. Fitted to the screening in the random-phase approximation on r²SCAN's bands, its inverse range is 1.19 Å⁻¹.", "The search can still miss a lower structure. In 91 settled defects of a random sample, twelve further random starting structures at each charge that they held lowered the least energy at some Fermi level by over 0.1 eV in 11, in r²SCAN's first supercell. The median of those falls was 0.4 eV (17% of the gap), and the largest 1.9 eV. Counting unstable charges too, 27 of 424 states fell by over 0.1 eV. This record's values include no such further random structures.", "To scale any error here, 0.1 eV is 3.4% of this crystal's gap in HSE06. The tests and other runs of ours that the methods' notes cite mostly used earlier builds of the programs."], "on r²SCAN+rVV10": ["Aligned by the mean electrostatic potential, HSE06's valence-band top lies 0.35 eV below r²SCAN+rVV10's, and its conduction-band bottom 0.18 eV above r²SCAN+rVV10's, whose gap is 2.42 eV with the supercell's settings. Unless it is said below, a deep level stays put while those edges move, so its depth changes by that edge's shift.", "With r²SCAN+rVV10, VASP also relaxed the states that are stable or nearly so in a larger supercell, of 96 atoms whose images lie 14.2 Å apart, and corrected them likewise. That changed their energies by +0.07 eV at +1 with the hole trapped and +0.02 eV at 0. The results include those changes, while the structures are the first cell's. Any other charge takes the change of the nearest one that was repeated without a trapped carrier. Counting from the valence-band top, the first cell alone gave (+1/0) at 0.15 eV.", "At the level (+1/0) the hole is localised on a pair of Se that were 3.82 Å apart. Its energy is taken from the orbital that it empties, in the distorted cell with that orbital filled, since r²SCAN would spread it out, and moves with the valence-band top from r²SCAN to HSE06.", "At a charge of 0, it has 4 Se at 2.89 Å, where Zn had 4 Se at 2.46 Å. At a charge of +1 the defect has the localised hole. It is shared by two Se, which close from 3.82 to 3.40 Å and hold 39% and 24% of its orbital.", "At a charge of +2 it or the atoms near it can rearrange, but the best such structure that was found misses being stable by 0.36 eV where it comes nearest: it has 6 Se at 2.89 to 3.46 Å, 2 Mg at 3.39 Å and 1 Zn at 3.43 Å, where Zn had 4 Se at 2.46 Å, and lies 1.6 Å off the site, and 2 Se atoms have moved 1.0 to 1.2 Å off their sites, and two Se have formed a bond of 2.42 Å.", "These energies put the crystal 29 meV per atom above its competing phases of other formulas, which is within the functional's error, so it is taken as level with them, which narrows the chemical potentials' range or fixes them.", "These further numbers aren't settled. The distortion that traps the hole costs 0.43 eV, so that its light would peak at 2.40 eV.", "The supercell's shape and volume were held, and the strain around this Sr reaches its images, so the formation energies may be too high or too low.", "The level (+1/0) lies so near the valence-band top that the charge +1 may not be stable. HSE06 often makes so wide a gap too narrow, by a few tenths of an eV or, in the widest, by over 2 eV, so levels may lie further from one edge or both than is given, and one just inside the true gap may be missed. The edges' error also passes into the formation energies of charged states, and of those with a shallow or localised carrier.", "The chemical potentials rest on energies at 0 K in r²SCAN+rVV10, by our DFT code, of the elements, the host and any competing phases, each relaxed within its symmetry and searched for lower magnetic states in small cells. Those phases were picked from lists of known and predicted crystals by earlier calculations and learned potentials' estimates, so one may have been missed. Unmeasured cells that seem to be only the host with a little of the guest weren't counted.", "The formation energy depends only on the difference between the two chemical potentials, and other pairs may give the same."], "on HSE06": ["Our DFT code then relaxed the perfect cell and five of the defect's structures in HSE06, on the same lattice but without dispersion forces. The perfect cell's atoms moved by up to 0.01 Å, which gained 0.00 eV, and the defect's structures were given the same moves beforehand. The valence-band top and the gap of 2.94 eV are HSE06's by our DFT code for the crystal's own cell, whose atoms were relaxed likewise, but on a k-mesh and with its symmetry kept. That hardly changed the gap.", "At each structure's end our DFT code searched for a lower electronic state, with the net spin free. The atoms were held in that search, so it can miss a state that is lower only once they have moved. At a charge of +4 the state that counts is that search's, with opposed moments and no net spin, and lies 0.35 eV below the state with no net spin from which the search began, which is part of its gain on relaxing.", "With r²SCAN+rVV10, VASP also relaxed the states that are stable or nearly so in a larger supercell, of 96 atoms whose images lie 14.2 Å apart, and corrected them likewise. That changed their energies by +0.07 eV at +1 and +0.02 eV at 0. HSE06 wasn't run in that cell, and its energies at those charges are given the same changes. Any other charge takes the change of the nearest one that was repeated without a trapped carrier. Where its own hole is spread and not trapped, that state takes the change of the one without it.", "The defect is neutral at every Fermi level, with no level found in the gap. No positive state was found to be stable in the gap (though the crossing (+2/0) lies only 0.02 eV inside the valence band). No negative state was found to be stable in the gap.", "Counting from the valence-band top, the study from r²SCAN+rVV10's energies, in the same gap, has (+1/0) at 0.10 eV. That study's energy at a charge of +1 isn't plain r²SCAN's, whose self-interaction tends to spread a carrier. The trapped hole's energy is taken from its orbital, as calculated in the same structure without that carrier.", "At a charge of 0, it has 4 Se at 2.87 Å, where Zn had 4 Se at 2.47 Å.", "At a charge of +2 it can rearrange, but the best such structure that was found misses being stable by 0.04 eV where it comes nearest: it has 6 Se at 2.88 to 3.46 Å, 2 Mg at 3.38 Å and 1 Zn at 3.45 Å, where Zn had 4 Se at 2.47 Å, and lies 1.6 Å off the site, and 2 Se atoms have moved 1.0 to 1.2 Å off their sites, and two Se have formed a bond of 2.38 Å.", "The defect's own relaxation in HSE06 gained 0.37 eV at +4, 0.02 eV at +2, 0.00 eV at +1 and 0.00 eV at 0.", "These further numbers aren't settled. A state at a charge of +3 isn't counted, since a carrier is held only weakly or loosely, and a distortion that wasn't calculated might trap it. If it is counted, then by HSE06's own states, at +4, +3, +2, +1 and 0, the uncounted state at a charge of +3 misses being stable by 1.56 eV. The energy of so spread a hole depends on the cell. At its one k-point, the perfect crystal's highest filled level lies 0.26 eV below the valence-band top, and the hole gains up to 0.11 eV by exchange with itself.", "HSE06 often makes so wide a gap too narrow, by a few tenths of an eV or, in the widest, by over 2 eV, so levels may lie further from one edge or both than is given, and one just inside the true gap may be missed."], "on DD-RSH-CAM": ["Our DFT code then relaxed the perfect cell and five of the defect's structures in DD-RSH-CAM, on the same lattice but without dispersion forces. The perfect cell's atoms moved by up to 0.02 Å, which gained 0.04 eV, and the defect's structures were given the same moves beforehand. The valence-band top and the gap of 3.75 eV are DD-RSH-CAM's by our DFT code for the crystal's own cell, whose atoms were relaxed likewise, but on a k-mesh and with its symmetry kept. That widened the gap by 0.01 eV. DD-RSH-CAM's share of exact exchange falls from 100% at short range to 19% at long range, which is the inverse of the crystal's electronic permittivity, and is half way between at 0.4 Å.", "At each structure's end our DFT code searched for a lower electronic state, with the net spin free. The atoms were held in that search, so it can miss a state that is lower only once they have moved. At a charge of +4 the state that counts is that search's, with opposed moments and no net spin, and lies 0.51 eV below the state with no net spin from which the search began, which is part of its gain on relaxing.", "With r²SCAN+rVV10, VASP also relaxed the states that are stable or nearly so in a larger supercell, of 96 atoms whose images lie 14.2 Å apart, and corrected them likewise. That changed their energies by +0.07 eV at +1 and +0.02 eV at 0. DD-RSH-CAM wasn't run in that cell, and its energies at those charges are given the same changes. Any other charge takes the change of the nearest one that was repeated without a trapped carrier. Where its own hole is spread and not trapped, that state takes the change of the one without it.", "As the Fermi level rises through the gap, the defect's charge goes from +2 to 0. (+2/0) lies 0.35 eV above the valence-band top and 3.41 eV below the conduction-band bottom. It takes more than one electron at once (negative U), and there the charge +1 lies 0.21 eV higher. No negative state was found to be stable in the gap.", "Counting from the valence-band top, the study from r²SCAN+rVV10's energies, in HSE06's gap of 2.9 eV, has (+1/0) at 0.10 eV. That puts (+1/0) 2.84 eV below HSE06's conduction-band bottom. That study's energy at a charge of +1 isn't plain r²SCAN's, whose self-interaction tends to spread a carrier. The trapped hole's energy is taken from its orbital, as calculated in the same structure without that carrier.", "At a charge of 0, it has 4 Se at 2.88 Å, where Zn had 4 Se at 2.47 Å. At a charge of +2, it has 6 Se at 2.88 to 3.46 Å, 2 Mg at 3.37 Å and 1 Zn at 3.46 Å, where Zn had 4 Se at 2.47 Å, and lies 1.6 Å off the site, and 2 Se atoms have moved 1.0 to 1.2 Å off their sites, and two Se have formed a bond of 2.37 Å.", "The defect's own relaxation in DD-RSH-CAM gained 0.58 eV at +4, 0.10 eV at +3, 0.03 eV at +2, 0.02 eV at +1 and 0.01 eV at 0.", "The following capture's numbers are only for information, and aren't settled, since one of its two states isn't counted as stable. At a charge of +2 the defect can capture an electron from the conduction-band bottom, which frees 3.19 eV. The atoms then move, by 24.0 amu^½ Å in mass-weighted distance, and give 2.30 eV to phonons, so the emission peaks at 0.89 eV. Of that relaxation, 0.08 eV is the correction for the cell's size, mostly for the ions' polarisation beyond it. The motion and its forces are only those within the cell. Any error in DD-RSH-CAM's gap passes into these energies. So this capture's relaxation may include a step from one well to another, which one pair of parabolas doesn't describe, and no phonon energy, Huang–Rhys factor, barrier or width is given. This capture is at the level (+2/+1), 0.56 eV above the valence-band top and 3.19 eV below the conduction-band bottom. That isn't among the levels above, since the state at a charge of +1 misses being stable by 0.21 eV where it comes nearest. In that state, with one unpaired electron and 68% of the atoms' spin on two Se, it has 4 Se at 2.88 to 2.98 Å, where Zn had 4 Se at 2.47 Å, and lies 0.3 Å off the site, and one Se atom has moved 0.8 Å away from the defect's site.", "This Sr has no valence electron left to give once the defect's charge is 0, so at +2 the further holes are on the host's atoms."]}, "run_times": ["HSE06 single point, with a search for lower states, in our DFT code (48 atoms): 129 s on 8 vCPUs (AMD EPYC).", "HSE06 relaxation, with a search for lower states, in our DFT code, 7 runs (48 atoms): 86 to 1,772 s each on 8 vCPUs (AMD EPYC, Intel Xeon).", "HSE06 band edges of the host in our DFT code (4 atoms): 5 s on 16 vCPUs (AMD EPYC).", "HSE06 relaxation of the host's own cell in our DFT code (4 atoms): 27 s on 8 vCPUs (Intel Xeon).", "HSE06 band edges of the host in our DFT code (4 atoms): 19 s on 8 vCPUs (Intel Xeon).", "DD-RSH-CAM single point, with a search for lower states, in our DFT code, 2 runs (48 atoms): 221 to 290 s each on 8 vCPUs (AMD EPYC, Intel Xeon).", "DD-RSH-CAM relaxation, with a search for lower states, in our DFT code, 7 runs (48 atoms): 173 to 2,994 s each on 8 vCPUs (AMD EPYC, Intel Xeon).", "DD-RSH-CAM band edges of the host in our DFT code (4 atoms): 6 s on 16 vCPUs (AMD EPYC).", "DD-RSH-CAM relaxation of the host's own cell in our DFT code (4 atoms): 16 s on 8 vCPUs (Intel Xeon).", "DD-RSH-CAM band edges of the host in our DFT code (4 atoms): 14 s on 8 vCPUs (Intel Xeon).", "HSE06 single point of a reference in our DFT code, 2 runs (1 to 2 atoms): 14 to 15 s each on 8 vCPUs (AMD EPYC, Intel Xeon).", "r²SCAN+rVV10 single point, with a search for lower states, in our DFT code, 3 runs (48 atoms): 41 to 215 s each on 8 vCPUs (AMD EPYC, Intel Xeon).", "r²SCAN+rVV10 single point of a reference in our DFT code, 2 runs (1 to 2 atoms): 4 to 8 s each on 8 vCPUs (AMD EPYC, Intel Xeon)."]}